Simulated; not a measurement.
{"formula": "RbHgTe", "space_group": "Imm2", "property": "Bader charges", "method": {"name": "r²SCAN+rVV10, with Bader's analysis of the density", "program": "our DFT code", "known_error": "In our tests on over 100 crystals, our DFT code's and VASP's mean charges of an element differed by 0.01 e in the median, and by about 0.3 e at most, in perchlorates, where our DFT code's match a calculation with all the electrons."}, "notes": ["A Bader charge is not an oxidation state: in a salt it's usually smaller, and in an alloy it also counts how the atoms share the space.", "Our own script averages the atoms' charges, and gives any maximum of the density on a bond between two like atoms of a non-metal or metalloid to those atoms.", "Electrons between the atoms, as in an electride, count as an atom's unless the density has a maximum there.", "The values leave out spin–orbit coupling."], "caution": "The crystal's structure or ground state is in some doubt; see the notes after the results.", "structure": {"cell": {"a": 4.841, "b": 10.025, "c": 8.605}, "sites": [["Rb", "2a", 0, 0, 0], ["Rb", "2b", 0, 0.5, 0.12], ["Hg", "4d", 0, 0.1397, 0.3709], ["Te", "4d", 0, 0.2636, 0.6939]], "relaxed_in": "r²SCAN+rVV10", "starting_structure": "a calculated one from the Alexandria database"}, "values": {"mean_charges_e": {"Rb": 0.77, "Hg": -0.03, "Te": -0.74}, "mean_basin_volumes_Å3": {"Rb": 28.4, "Hg": 29.7, "Te": 46.1}}, "ground_state": {"method": "r²SCAN+rVV10", "program": "our DFT code", "energy_above_hull_meV_per_atom": 43, "magnetic_order": "none"}, "notes_on_the_results": {"notes": ["The remaining notes are on the crystal's structure and ground state.", "The crystal's relaxation began in space group Cm with 6 atoms in the primitive cell, and ended within 0.03 Å of the higher symmetry of space group Imm2.", "The ground state's bands, in r²SCAN+rVV10, touch or overlap only slightly, and that functional can close a real gap."]}, "run_times": {"this_property": ["Our DFT code, r²SCAN+rVV10 single point with Bader charges (6 atoms, 450 k-points): 19 s on 16 vCPUs (Intel Xeon)."]}}